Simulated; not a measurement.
{"fragment": "Hf(CH3)2", "formula": "HfC2H6", "face": "HfSi(210)", "about": "Part of a network of reactions for the thermal atomic layer deposition of HfSi on itself. The slab was cut from the crystal at rev-vdW-DF2's lattice (a = 6.878, b = 3.778, c = 5.234 Å), and is 6.0 Å thick, with its lowest 42% of atoms held and Si outermost. In rev-vdW-DF2 it had the lowest surface energy of 39 endings of 9 low-index faces that aren't polar, each in its smallest cell, at chemical potentials midway between those of the film's equilibria with its two neighbouring solids. In rev-vdW-DF2's tests of this slab with Cl, CO and an adatom, a finer k-mesh than the energies' moved an energy of adsorption by up to 0.004 eV (0.2%), a wider cell (where the site was the same) by 0.009 eV (0.5%), and more held layers by 0.07 eV (4.1%), where the percentages are of those energies' mean size.", "method": "Plane-wave PAW DFT. rev-vdW-DF2 made the structures and vibrations, from starts that learned potentials proposed, and r²SCAN+rVV10, optB88-vdW and RPBE are single points on those structures. optB88-vdW is close kin to rev-vdW-DF2, so their agreement shows little, and RPBE has no dispersion, so it binds large fragments too weakly. A star marks what is adsorbed. Each fragment is alone in its cell on a clean face, where a film that grows is crowded and rough. Energies are electronic, with no zero-point energy unless they say so. The slab is Hf24Si24, with its lowest 20 atoms held, in a cell of 1.07 nm² by 22.5 Å, with a dipole correction. Its k-mesh is 2×2 shifted for structures and 3×3 for energies, which are extrapolated from a Gaussian smearing of 0.2 eV. Each energy had a search for lower electronic states. rev-vdW-DF2's also tested for a magnet, and the other methods have spin only where it found one. Free molecules and solids were relaxed in rev-vdW-DF2 too, in cells and meshes of their own, and each method has one cutoff for them and the slab. Atoms count as bonded within 1.22 times the sum of their covalent radii plus 0.1 Å, and hollows of different stacking aren't told apart. Wavenumbers are with the slab held still, so by the reduced mass the stretch of a bond to one of its atoms is too low, by up to about half where that atom is much the lighter.", "search": "The learned potential PET-MAD relaxed 112 starts, which were made by docking it at random sites. It then tried 64 changes to the lowest. Another learned potential relaxed 144 more starts. DFT relaxed 4 of the proposed structures.", "known_errors": ["Against 9 binding energies of H, O and small molecules on Ru, Rh and Ir, derived from measurements, the mean absolute error was 0.33 eV (29% of the mean size) in rev-vdW-DF2, 0.49 (43%) in r²SCAN+rVV10, 0.33 (29%) in optB88-vdW and 0.29 (25%) in RPBE. In rev-vdW-DF2, all of them were too strong. RPBE's error is mostly that of NH₃ and two alkanes, which it binds too weakly or not at all. In rev-vdW-DF2, 7 differences between them of over 0.2 eV (0.61 on average) were 25% off, and 100% had the right sign. So rev-vdW-DF2 missed our pass mark (0.2 eV and 25%, with differences under 50% off and 85% right in sign). Trends between faces are barely tested. No measured case had a halogen, a precursor or a large ligand, or was on Mo or a compound.", "In all 26 whole reactions that were checked against tabulated enthalpies (of metal halides, carbonyls and RuO₄), all four methods put the way from the gaseous precursor to the film too far uphill, by a mean 1.6 to 1.9 eV a molecule (47% to 57% of the mean size). Their spread doesn't show this error, and how it's shared among the steps is unknown.", "A random 75 early fragments were searched again, about three times as hard and from another seed. In rev-vdW-DF2 that found a state over 0.1 eV lower (3% of a mean formation energy) in 6 of them, by at most 0.8 eV. The larger ones among them had had about 50 to 65 starts on PET-MAD, where later ones have 112."], "formation_energy_eV": {"reaction": "Hf(solid) + 2 CH4(g) → Hf(CH3)2* + H2(g)", "rev-vdW-DF2": 0.41, "r²SCAN+rVV10": 0.34, "optB88-vdW": 0.4, "RPBE": 1.22, "range": "0.88 eV, 149% of their mean size (0.07 eV without RPBE)", "signs": "agree"}, "in_rev-vdW-DF2": {"bonded": "Hf to 4 Hf and 2 Si; C to 1 Hf (×2)", "bonds_to_the_slab_Å": {"Hf1–Si(s)": [2.5, 2.79], "Hf1–Hf(s)": [3.0, 3.13, 3.24, 3.77], "C2–Hf(s)": [2.55], "C6–Hf(s)": [2.54]}, "own_bonds_Å": {"Hf1–C2": 2.29, "C2–H3": 1.12, "C2–H4": 1.11, "C2–H5": 1.12, "Hf1–C6": 2.29, "C6–H7": 1.11, "C6–H8": 1.11, "C6–H9": 1.12}, "bader_charge_e": 0.08, "bader_charges_e": {"Hf1": 1.35, "C2": -0.6, "H3": -0.0, "H4": -0.0, "H5": -0.02, "C6": -0.61, "H7": -0.01, "H8": 0.0, "H9": -0.03}, "work_function_eV": {"clean": 4.4, "with_it": 3.72}, "d_band_centre_of_the_bonded_atoms_when_clean_eV": 1.42, "largest_move_of_a_slab_atom_Å": 0.4, "wavenumbers_cm-1": "60 86 129 134 153 218 228 250 258 316 342 462 489 513 528 1178 1185 1332 1335 1362 1367 2794 2797 2837 2846 2887 2917", "structure_Å": "Hf1 0.00 0.00 1.38; C2 1.31 -1.68 2.22; H3 1.83 -2.64 2.00; H4 2.05 -1.12 2.83; H5 0.47 -1.99 2.88; C6 -0.85 1.96 2.20; H7 -1.69 1.53 2.78; H8 -1.13 3.03 2.07; H9 0.03 2.03 2.89; Si(s) -0.37 0.01 -1.10; Hf(s) -3.03 0.05 -0.87; Hf(s) 2.04 1.20 -0.84; Hf(s) -0.88 2.51 -0.28; Hf(s) 1.46 -2.02 -0.31; Si(s) -1.30 -2.08 0.06"}, "run_times": ["a search for a fragment's poses with the learned potential PET-MAD (57 atoms): 214 s on 16 vCPUs (AMD EPYC).", "relaxations with a learned potential, and not DFT (57 atoms): 38 s on one shared H100.", "rev-vdW-DF2 relaxation of a slab, 5 runs (48 to 57 atoms): 69 to 404 s each on 16 vCPUs (AMD EPYC, Intel Xeon).", "rev-vdW-DF2 single point on a slab, with a search for lower electronic states, 3 runs (48 to 57 atoms): 25 to 252 s each on 16 vCPUs (Intel Xeon).", "r²SCAN+rVV10 single point on a slab, with a search for lower electronic states, 2 runs (48 to 57 atoms): 89 to 90 s each on 16 vCPUs (AMD EPYC).", "optB88-vdW single point on a slab, with a search for lower electronic states, 2 runs (48 to 57 atoms): 50 to 56 s each on 16 vCPUs (AMD EPYC).", "RPBE single point on a slab, with a search for lower electronic states, 2 runs (48 to 57 atoms): 24 to 26 s each on 16 vCPUs (AMD EPYC).", "rev-vdW-DF2 force constants of an adsorbate by finite differences in the DFT code, 2 runs (57 atoms): 946 to 1,884 s each on 16 vCPUs (Intel Xeon)."]}